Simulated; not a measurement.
{"formula": "TlIn2NpI6", "space_group": "R3", "property": "Bader charges", "method": {"name": "r²SCAN+U (U = 1 eV on Np), with Bader's analysis of the density", "program": "our DFT code", "known_error": "In our tests on over 100 crystals, our DFT code's and VASP's mean charges of an element differed by 0.01 e in the median, and by about 0.3 e at most, in perchlorates, where our DFT code's match a calculation with all the electrons."}, "notes": ["A Bader charge is not an oxidation state: in a salt it's usually smaller, and in an alloy it also counts how the atoms share the space.", "Our own script averages the atoms' charges, and gives any maximum of the density on a bond between two like atoms of a non-metal or metalloid to those atoms.", "The values leave out spin–orbit coupling.", "The remaining notes are on the crystal's structure and ground state.", "The ground state's moments on neptunium are the spins alone, without the orbital moments that spin–orbit coupling brings. The real moments on neptunium, and their order, may be quite different, or they may vanish.", "r²SCAN+U can choose the wrong magnetic order, or give one to a crystal that really has none."], "caution": "The crystal's structure or ground state is in some doubt; see the notes after the results.", "values": {"mean_charges_e": {"Tl": 0.64, "In": 0.67, "Np": 1.84, "I": -0.64}, "mean_basin_volumes_Å3": {"Tl": 34.6, "In": 34.2, "Np": 24.0, "I": 54.0}}, "structure": {"cell": {"a": 8.63, "c": 22.371}, "sites": [["Tl", "3a", 0, 0, 0], ["In", "3a", 0, 0, 0.1956], ["In", "3a", 0, 0, 0.7069], ["Np", "3a", 0, 0, 0.5096], ["I", "9b", -0.0004, 0.7159, 0.5989], ["I", "9b", 0.0561, 0.3438, 0.0999]], "relaxed_in": "r²SCAN+U (U = 1 eV on Np)", "starting_structure": "a calculated one from the Alexandria database"}, "ground_state": {"method": "r²SCAN+U", "program": "our DFT code", "energy_above_hull_meV_per_atom": 31, "magnetic_order": "ferromagnetic", "kind_of_order_is_decided_in_this_method": false}, "notes_on_the_results": {"notes": ["The basins leave out 6% of the cell, where the density is under 0.001 electrons per bohr³.", "The remaining notes are on the crystal's structure and ground state.", "The magnetic order is undecided, since the lowest states are too close to rank with confidence. The spins lie 8.6 Å or more apart and hardly couple, so they would be paramagnetic at all but the lowest temperatures."]}, "run_times": {"this_property": ["Our DFT code, r²SCAN+U single point with Bader charges (10 atoms, 128 k-points, spin-polarised): 75 s on 16 vCPUs (Intel Xeon)."]}}